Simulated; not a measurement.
{"formula": "PdSeO3", "space_group": "C2/m", "property": "point defect", "of": {"defect": "Cl on O's site", "site": ["O", "4i", 0.1136, 0, 0.8655]}, "method": {"name": "DD-RSH-CAM supercell at one k-point, with the atoms held where r²SCAN+rVV10 left them after a search in PBEsol, and corrected for its size", "program": "VASP 6.6.1, with our DFT code for the band gap and the permittivities, and pydefect 0.10.1 for the correction", "known_error": "Seventeen donors' levels were 0.19 eV from measured ones on average, but the six deeper than 0.1 eV were 0.4 off and the worst 1.7."}, "notes": ["Charges from +1 to −1 were calculated, in a supercell of 50 atoms whose images lie 9.7 Å apart. There, at one mean-value k-point, away from Γ, VASP relaxed twelve defect structures with PBEsol, and then, with r²SCAN+rVV10, the best at each charge that the defect held. A relaxation stops, often at its first step in the second functional, once it is predicted to gain under 4 meV more in the first or 8 meV in the second, and that gain is counted. One that runs out of steps may have up to 50 meV left. The size correction (after Kumagai and Oba) uses a static permittivity of 5.1 to 7.6 by axis. Of two sites it is on the one that is lowest at a charge of +1, by 0.18 eV in PBEsol. Its other charges were started only there, and on another site its levels may differ.", "VASP then ran DD-RSH-CAM on three of the defect's structures and on the perfect cell, with the atoms held. Those are the states that were stable in r²SCAN or might become so, and the hybrid hasn't tested any other charge. The valence-band top is the perfect cell's highest level, moved by r²SCAN's step from its k-point to the true top, and the gap of 3.7 eV is DD-RSH-CAM's by our DFT code. DD-RSH-CAM's share of exact exchange falls from 100% at short range to 20% at long range, which is the inverse of the crystal's electronic permittivity, and is half way between at 0.4 Å. Where a band edge is made of d levels whose shell isn't full, DD-RSH-CAM's gap can be far too wide: by 1 to 3 eV in the monoxides from MnO to NiO (Liu et al., 2020, J. Phys.: Condens. Matter 32, 015502). In our tests it is 0.7 eV too wide in TiO₂, whose shell is empty, and in LiCoO₂, whose cobalt has no moment, it is 6.5 eV where HSE06 gives 4.2.", "This method has missed carriers that trap themselves on low-spin Co in its oxides, so it may miss one on Pd here, and a level near a band edge may in truth be deeper.", "Only the nearest neighbours are listed, so longer bonds may be left out."], "caution": "Some of these results are doubtful; see the notes after them.", "structure": {"cell": {"a": 6.582, "b": 7.082, "c": 7.017, "beta": 117.35}, "sites": [["Pd", "4e", 0.25, 0.25, 0], ["Se", "4i", 0.1691, 0, 0.3556], ["O", "4i", 0.1136, 0, 0.8655], ["O", "8j", 0.2244, 0.3083, 0.7096]], "relaxed_in": "r²SCAN+rVV10", "starting_structure": "a calculated one from the Materials Project"}, "values": {"host_band_gap_eV": 3.73, "stable_charges": [1, 0], "transition_levels": [{"charges": "+1/0", "above_valence_band_eV": 2.06, "below_conduction_band_eV": 1.67}]}, "ground_state": {"method": "r²SCAN+rVV10", "program": "our DFT code", "energy_above_hull_meV_per_atom": 7, "magnetic_order": "none"}, "notes_on_the_results": {"notes": ["As the Fermi level rises through the gap, the defect's charge goes from +1 to 0. (+1/0) lies 2.06 eV above the valence-band top and 1.67 eV below the conduction-band bottom. No negative state was found to be stable in the gap (though the crossing (0/−1) lies only 0.19 eV inside the conduction band).", "Counting from the valence-band top, the study from r²SCAN+rVV10's energies, in HSE06's gap of 2.2 eV, has (+1/0) at 1.19 eV; (0/−1) at 1.97 eV. That puts (+1/0) 1.00 eV and (0/−1) 0.22 eV below HSE06's conduction-band bottom. Not all of that study's levels are settled.", "At a charge of +1, it has 2 Pd at 2.23 Å, 1 Se at 2.60 Å and 2 O at 2.65 to 2.71 Å, where O had 1 Se at 1.79 Å, 2 Pd at 2.01 Å and 2 O at 2.69 Å, and lies 0.5 Å off the site, and one Se atom has moved 0.7 Å away from the defect's site. At a charge of 0, with one unpaired electron and 56% of the atoms' spin on one Se, it has 2 Pd at 2.21 Å and 1 O at 2.66 Å, where O had 1 Se at 1.79 Å, 2 Pd at 2.01 Å and 1 O at 2.69 Å (of which 1 Se is now 2.73 Å away), and lies 0.4 Å off the site, and one Se atom has moved 0.8 Å away from the defect's site.", "At a charge of −1, DD-RSH-CAM leaves a force of 1.5 eV/Å, net of any in the perfect cell, on an atom of a localised state that misses being stable by 0.19 eV, so that state might gain up to some tenths of an eV by relaxing.", "The remaining notes are on the crystal's structure and ground state.", "In our tests on compounds of Rh, Ir, Pd, Pt or Au with oxygen or a halogen, so narrow a gap in r²SCAN+rVV10 was typically 45 to 65% narrower than HSE06's, which may itself be too wide."]}, "run_times": {"this_property": ["Our DFT code, r²SCAN DFPT permittivity and Born charges with their ground state (10 atoms, 288 k-points, further k-points of its own for the field's response): 62 s on 16 vCPUs (AMD EPYC).", "Our DFT code, RPA@r²SCAN dielectric matrix at one q-point with its ground state (10 atoms, 9 k-points, 1,304 empty bands, 150 eV screening cutoff): 19 s on 16 vCPUs (AMD EPYC).", "Our DFT code, DD-RSH-CAM single point (10 atoms, 128 k-points): 76 s on 16 vCPUs (AMD EPYC).", "Our DFT code, DD-RSH-CAM's screened stand-in single point with band energies (10 atoms, 128 k-points, bands at 2 k-points): 99 s on 16 vCPUs (AMD EPYC).", "Our DFT code, r²SCAN single point, 2 runs (10 atoms): 7 s (64 k-points) and 10 s (288 k-points) on 4 vCPUs (AMD EPYC).", "Our DFT code, r²SCAN single point with band energies (10 atoms, 144 k-points, bands at 258 k-points): 8 s on 16 vCPUs (AMD EPYC).", "Our DFT code, r²SCAN single point with band energies, 2 runs (10 atoms, 144 k-points): 7 s (bands at 22 k-points) and 11 s (bands at 4 k-points) on 4 vCPUs.", "Our DFT code, HSE06 single point with band energies (10 atoms, 128 k-points, bands at 2 k-points): 52 s on 16 vCPUs (AMD EPYC).", "Our DFT code, r²SCAN DFPT Γ-point phonons, permittivity and Born charges with their ground state (10 atoms, 288 k-points, further k-points of its own for the field's response): 3.7 min on 16 vCPUs (Intel Xeon).", "pydefect, finite-size charge corrections, 14 runs: 2 to 3 s each on 4 vCPUs, summing to 36 s.", "Its runs, timed or not, include those on the perfect crystal, and the semilocal search for the defect's structures."]}}